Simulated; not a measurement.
{"formula": "Yb2Cu3(TeO3)4Cl4", "space_group": "P-1", "property": "electric field gradients and quadrupole couplings", "method": {"name": "r²SCAN+U+rVV10 (U = 3 eV on Cu)", "program": "dft", "known_error": "In our tests on 74 crystals, none a known magnet or with a U, 83 quadrupole couplings lay typically 10% from the measured ones, but small ones can be far off, and in four salts with nearly degenerate d orbitals Fe's Mössbauer splittings were mostly 1.6 to 3 times too large."}, "notes": ["The gradients are for atoms at rest. Vzz is the tensor's principal value of largest size. A coupling is the size of eQVzz/h, for the isotope's tabulated quadrupole moment Q (Stone, IAEA, INDC(NDS)-0833, 2021). A site's number counts its element's sites in the structure's order.", "Spin–orbit coupling is left out, which can move the gradients at and beside Yb and Te. In our tests it moved some heavy elements' by next to nothing, and Bi's in Bi₂Se₃ by over half.", "The gradients are those of the magnetic state, whose order, uneven filling of the orbitals or slight distortion can give a site a gradient or an asymmetry that the structure's symmetry forbids. Where it makes a site's atoms differ, the largest is given. An NQR line leaves out the hyperfine field of that order, which would split it.", "The remaining notes are on the crystal's structure and ground state.", "r²SCAN binds trivalent Yb too weakly, by about 0.6 eV for each Yb atom beyond its usual error, and divalent YbCl₂ by 0.4, in our tests against measurement. It also puts Yb's filled 4f levels too high, which narrows the gap of a compound of divalent Yb or closes it.", "Beside the open 4f shell of trivalent Ce, Eu or Yb, the gap in r²SCAN+U+rVV10 usually opens at the 4f levels, and was 4 to 8 times too narrow in our tests on five oxides.", "r²SCAN+U+rVV10 can choose the wrong magnetic order, or give one to a crystal that really has none."], "caution": "Some of these results are doubtful; see the notes after them.", "values": {"sites": {"Yb": {"Vzz_1e21_V_per_m2": null}, "Cu1": {"Vzz_1e21_V_per_m2": -17.2, "asymmetry": 0.46, "Vzz_axis": "at 89° to its shortest bond (to O)", "isotope": "63Cu", "quadrupole_coupling_size_MHz": 91.5, "highest_NQR_line_MHz": 47.3}, "Cu2": {"Vzz_1e21_V_per_m2": -14.1, "asymmetry": 0.27, "Vzz_axis": "at 84° to its shortest bond (to O)", "isotope": "63Cu", "quadrupole_coupling_size_MHz": 75.0, "highest_NQR_line_MHz": 38.0}, "Te1": {"Vzz_1e21_V_per_m2": -46.9, "asymmetry": 0.36}, "Te2": {"Vzz_1e21_V_per_m2": -49.1, "asymmetry": 0.13}, "Cl1": {"Vzz_1e21_V_per_m2": 9.27, "asymmetry": 0.46, "isotope": "35Cl", "quadrupole_coupling_size_MHz": 18.3, "highest_NQR_line_MHz": 9.47}, "Cl2": {"Vzz_1e21_V_per_m2": 9.71, "asymmetry": 0.28, "isotope": "35Cl", "quadrupole_coupling_size_MHz": 19.2, "highest_NQR_line_MHz": 9.72}, "O1": {"Vzz_1e21_V_per_m2": 11.4, "asymmetry": 0.66, "isotope": "17O", "quadrupole_coupling_size_MHz": 7.03, "highest_NQR_line_MHz": 1.97}, "O2": {"Vzz_1e21_V_per_m2": 9.33, "asymmetry": 0.09, "isotope": "17O", "quadrupole_coupling_size_MHz": 5.78, "highest_NQR_line_MHz": 1.73}, "O3": {"Vzz_1e21_V_per_m2": 8.43, "asymmetry": 0.95, "isotope": "17O", "quadrupole_coupling_size_MHz": 5.22, "highest_NQR_line_MHz": 1.39}, "O4": {"Vzz_1e21_V_per_m2": 10.5, "asymmetry": 0.09, "isotope": "17O", "quadrupole_coupling_size_MHz": 6.51, "highest_NQR_line_MHz": 1.95}, "O5": {"Vzz_1e21_V_per_m2": 9.57, "asymmetry": 0.08, "isotope": "17O", "quadrupole_coupling_size_MHz": 5.92, "highest_NQR_line_MHz": 1.77}, "O6": {"Vzz_1e21_V_per_m2": 10.3, "asymmetry": 0.84, "isotope": "17O", "quadrupole_coupling_size_MHz": 6.39, "highest_NQR_line_MHz": 1.74}}}, "structure": {"cell": {"a": 5.433, "b": 8.098, "c": 9.118, "alpha": 82.61, "beta": 91.68, "gamma": 77.81}, "sites": [["Yb", "2i", 0.3066, 0.3297, 0.0082], ["Cu", "1a", 0, 0, 0], ["Cu", "2i", 0.3983, 0.0929, 0.7031], ["Te", "2i", 0.1774, 0.6776, 0.2482], ["Te", "2i", 0.1923, 0.7354, 0.7441], ["Cl", "2i", 0.2405, 0.9599, 0.4175], ["Cl", "2i", 0.2699, 0.3537, 0.5616], ["O", "2i", 0.0311, 0.1824, 0.1133], ["O", "2i", 0.0678, 0.5221, 0.1354], ["O", "2i", 0.1227, 0.1551, 0.835], ["O", "2i", 0.3677, 0.7923, 0.1163], ["O", "2i", 0.4068, 0.551, 0.8642], ["O", "2i", 0.4392, 0.8575, 0.7898]], "relaxed_in": "r²SCAN+U+rVV10 (U = 3 eV on Cu)", "starting_structure": "a calculated one from the Materials Project"}, "ground_state": {"method": "r²SCAN+U+rVV10", "program": "dft", "energy_above_hull_meV_per_atom": 0, "magnetic_order": "antiferromagnetic"}, "notes_on_the_results": {"notes": ["In 10²¹ V/m², Vzz comes out as −15.9 (asymmetry 0.29) at Yb. That isn't given as a value, since the f shell may be partly filled, and this calculation can't be relied on for which of its orbitals are filled.", "By Löwdin's projections, Cu1's d orbitals hold 9.25 electrons, and dxy + dx²−y² − (dxz + dyz)/2 − dz² is −0.65, with z along the axis of Vzz; Cu2's d orbitals hold 9.33 electrons, and dxy + dx²−y² − (dxz + dyz)/2 − dz² is −0.60, with z along the axis of Vzz. These counts move charge from anions to cations, so they compare only between sites with like neighbours, and to about 0.03 electron. A positive imbalance makes Vzz more positive, but uneven p orbitals, which aren't counted, often outweigh it.", "Where the asymmetry is near 1, Vzz's sign and axis say little.", "The remaining notes are on the crystal's structure and ground state.", "One compound that might be among its lowest competing phases, Yb₃Cu₃(TeO₃)₄Cl₆ (from the Materials Project, space group P2/c, with 56 atoms in its primitive cell), went uncalculated, so the energy above the hull may be too low.", "The electrons with a U may settle in several states, and this is the lowest that a search found in this cell."]}, "run_times": {"this_property": ["r²SCAN+U+rVV10 single point with electric field gradients (50 atoms, 48 k-points, spin-polarised): 9.7 min on 16 vCPUs (AMD EPYC).", "r²SCAN+U+rVV10 single point (50 atoms, 48 k-points, spin-polarised): 15 min on 16 vCPUs (AMD EPYC).", "Together these used 6.6 vCPU-hours."]}}